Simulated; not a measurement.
{"title": "The resistivity that dilute O adds to RhSi", "method": "Plane-wave PAW DFT in our DFT code, at 570 eV with a Fermi–Dirac smearing of 0.1 eV. In a small cell of 64 sites, r²SCAN relaxed each defect from one or more shaken starts with no symmetry, and the lowest end was searched for lower electronic and magnetic states in each functional but LAK, which is run without spin, and only where r²SCAN finds no moment. A moment that gains under 0.01 eV is dropped. That form, and up to two within 0.2 eV of it, were then relaxed with their symmetry held in a large cell of 192 sites at the crystal's own lattice, which chose between them. The resistivity is that of a lone defect in the infinite metal, to all orders in the large cell's self-consistent potential (on 3×3×3 k-points), and is averaged over its equivalent sites and orientations. One at.% is one defect for each 100 of the crystal's atoms. PBEsol, RPBE and LAK take the same structure, scaled to their own volume of the crystal. It's the cold, dilute limit, with no phonons, clusters or Kondo effect, and with no spin–orbit coupling unless that is named.", "our tests": "In our r²SCAN tests on about ten symmetric defects in six good metals, a denser mesh or a smearing of 0.04 eV changed the resistivity by at most 2%, and a cell of half the size by at most 4% (or 5% for one very weak scatterer). On 28 impurities' places, about twice as many fresh starts of the same kinds found nothing lower by more than about 0.01 eV, but other kinds of start often did. The functionals' spread is no bound on the error. Every guest between the sites also had a separate search, which began with it in a host atom's place. That found a lower form for about one in twelve, all in compounds, and their records give that form or tell of it. About half of all the guests between the sites also had a wider search in VASP, which led to a form lower than ours for about 4% of them, so some of the rest probably have one too. Where H, B, C, N, O, F, P, S, Cl or Ar stands for a host atom, it was also searched from farther off that site. That found a lower form or pair at about one site in five, as their records say. Other guests had that search only in a few roomy hosts. About 600 of the searched sites also had a wider search in VASP, which led to a still lower form or pair at about 4% of them, so some of the rest probably have one too.", "lab check": "This method passed its lab check on elemental metals. The main method differed from the measured residual resistivities of 67 solutes and vacancies, in 12 elemental metals, by 30% on average, where our limit for passing is 35%. The 6 vacancies were off by a factor of 1.6 on average (5 too high), and the 12 solutes in cobalt by a factor of 1.6 on average (11 too low). The worst was a magnetic solute, too low by a factor of 4.9 in r²SCAN, but within a quarter in three other functionals. The main method differed from 6 less certain values, among them Ru's only two, by a factor of 2.3 on average. We found no measurement for Rh, Ir or a compound.", "host": {"formula": "RhSi", "structure": "MnP type", "space group": "Pnma (62)", "a, b and c in r²SCAN, Å": [5.545, 3.095, 6.372]}, "defects": [{"defect": "O between the sites", "the added resistivity in the dilute limit, in µΩ·cm per at.%, as a mean over directions": {"r²SCAN": 156.0, "PBEsol": 162.0, "RPBE": 173.0, "LAK": 159.0}, "the methods' range, as % of their mean": 10, "that resistivity along each axis, in r²SCAN": {"a": 310.0, "b": 37.4, "c": 120.0}, "that resistivity from the small cell, in r²SCAN": {"relaxed": 179.0}, "the relaxed defect, in r²SCAN": {"nearest atoms' distances from it, Å (and those of their sites in the perfect crystal)": ["1 Si at 1.73 (1.20)", "2 Si at 1.84 (1.83)", "1 Rh at 2.04 (1.73)"], "largest move of a host atom, Å": 0.58, "swelling of the crystal at a fixed number of sites, Å³, from the stress": 10.1, "Bader charge, e": -1.68, "host atoms' median Bader charges, e": {"Si": 0.81, "Rh": -0.81}}, "search": {"starts": 7, "of which ended in this form": 2, "next lowest ends, in r²SCAN": [{"eV higher, in the large cell": 0.07, "nearest atoms": {"Si": 1}, "shortest distance, Å": 1.64}, {"eV higher, in the small cell": 0.34, "nearest atoms": {"Si": 1, "Rh": 1}, "shortest distance, Å": 1.61}, {"eV higher, in the small cell": 0.67, "nearest atoms": {"Si": 2, "Rh": 2}, "shortest distance, Å": 1.72}]}, "doubts": ["Some of these results are doubtful; see the notes after them."], "notes_on_the_results": {"doubts": ["Defects add very much in this crystal, as they do in semimetals. The value is only the slope at vanishing concentration, with the pure, cold crystal's Fermi level. A whole at.% would shift and blur the bands, and may add far less, as it may at room temperature."]}}, {"defect": "O bound to a vacancy on the Si site", "the added resistivity in the dilute limit, in µΩ·cm per at.%, as a mean over directions": {"r²SCAN": 310.0, "PBEsol": 310.0, "RPBE": 318.0, "LAK": 312.0}, "the methods' range, as % of their mean": 3, "that resistivity along each axis, in r²SCAN": {"a": 683.0, "b": 45.9, "c": 200.0}, "that resistivity from the small cell, in r²SCAN": {"relaxed": 321.0, "with the host's atoms left on their sites": 234.0}, "the relaxed defect, in r²SCAN": {"nearest atoms' distances from it, Å (and those of their sites in the perfect crystal)": ["2 Si at 1.80 (1.94)", "1 Rh at 2.14 (1.92)"], "largest move of a host atom, Å": 0.22, "distance from the site's middle, Å": 1.0, "swelling of the crystal at a fixed number of sites, Å³, from the stress": 0.7, "Bader charge, e": -1.47, "host atoms' median Bader charges, e": {"Si": 0.81, "Rh": -0.81}}, "search": {"starts": 7, "of which ended in this form": 2, "next lowest ends, in r²SCAN": [{"eV higher, in the small cell": 0.69, "nearest atoms": {"Rh": 3}, "shortest distance, Å": 2.02}, {"eV higher, in the small cell": 0.69, "nearest atoms": {"Rh": 2}, "shortest distance, Å": 2.02}]}, "doubts": ["Some of these results are doubtful; see the notes after them."], "notes_on_the_results": {"doubts": ["Defects add very much in this crystal, as they do in semimetals. The value is only the slope at vanishing concentration, with the pure, cold crystal's Fermi level. A whole at.% would shift and blur the bands, and may add far less, as it may at room temperature."]}}, {"defect": "O bound to a vacancy on the Rh site", "the added resistivity in the dilute limit, in µΩ·cm per at.%, as a mean over directions": {"r²SCAN": 157.0, "PBEsol": 157.0, "RPBE": 164.0, "LAK": 163.0}, "the methods' range, as % of their mean": 4, "that resistivity along each axis, in r²SCAN": {"a": 337.0, "b": 38.6, "c": 97.1}, "that resistivity from the small cell, in r²SCAN": {"relaxed": 162.0, "with the host's atoms left on their sites": 134.0}, "the relaxed defect, in r²SCAN": {"nearest atoms' distances from it, Å (and those of their sites in the perfect crystal)": ["1 Si at 1.73 (1.52)", "2 Si at 1.77 (1.85)"], "largest move of a host atom, Å": 0.22, "distance from the site's middle, Å": 1.2, "swelling of the crystal at a fixed number of sites, Å³, from the stress": 0.2, "Bader charge, e": -1.79, "host atoms' median Bader charges, e": {"Si": 0.81, "Rh": -0.8}}, "search": {"starts": 11, "of which ended in this form": 1, "next lowest ends, in r²SCAN": [{"eV higher, in the large cell": 0.13, "nearest atoms": {"Si": 2, "Rh": 1}, "shortest distance, Å": 1.73}, {"eV higher, in the large cell": 0.32, "nearest atoms": {"Si": 3}, "shortest distance, Å": 1.74}, {"eV higher, in the small cell": 0.85, "nearest atoms": {"Si": 3}, "shortest distance, Å": 1.76}]}, "doubts": ["Some of these results are doubtful; see the notes after them."], "notes_on_the_results": {"doubts": ["Defects add very much in this crystal, as they do in semimetals. The value is only the slope at vanishing concentration, with the pure, cold crystal's Fermi level. A whole at.% would shift and blur the bands, and may add far less, as it may at room temperature."]}}], "where it sits": {"about": "Each place's energy over the lowest one's, in eV, with any host atom that it replaces returned to the crystal. Vibrations are left out, and this doesn't say how much dissolves. The energies depend on the host's chemical potentials, and are given at the two outer bounds, where one of its own point defects costs nothing. A compound that forms a second phase first can stop an eV or more short of either. A functional is left out if those defects lack it, or if in it they would form by themselves. A place that is lowest at both bounds is lowest at any composition, and otherwise these don't settle it.", "at the bound that is rich in Rh": {"between the sites": {"r²SCAN": 1.2, "PBEsol": 0.97, "RPBE": 1.18}, "bound to a vacancy on the Si site": {"r²SCAN": 0.0, "PBEsol": 0.0, "RPBE": 0.0}, "bound to a vacancy on the Rh site": {"r²SCAN": 2.04, "PBEsol": 1.85, "RPBE": 1.9}}, "at the bound that is rich in Si": {"between the sites": {"r²SCAN": 2.26, "PBEsol": 2.13, "RPBE": 2.12}, "bound to a vacancy on the Si site": {"r²SCAN": 4.17, "PBEsol": 4.17, "RPBE": 3.78}, "bound to a vacancy on the Rh site": {"r²SCAN": 0.0, "PBEsol": 0.0, "RPBE": 0.0}}, "halfway between those": {"between the sites": {"r²SCAN": 0.71, "PBEsol": 0.63, "RPBE": 0.7}, "bound to a vacancy on the Si site": {"r²SCAN": 1.06, "PBEsol": 1.16, "RPBE": 0.94}, "bound to a vacancy on the Rh site": {"r²SCAN": 0.0, "PBEsol": 0.0, "RPBE": 0.0}}}, "series": ["The resistivity of O between the sites in conductors for wiring (those whose own defects typically add over 60 µΩ·cm per at.%)", "The resistivity of foreign atoms between the sites of RhSi", "The resistivity of O in place of an atom in conductors for wiring (those whose own defects typically add over 60 µΩ·cm per at.%)", "The resistivity of foreign atoms on the Si site of RhSi", "The resistivity of foreign atoms on the Rh site of RhSi"], "structures, in r²SCAN": {"crystal": {"primitive vectors, Å": [[0.0, -3.0947, 0.0], [-5.545, 0.0, 0.0], [0.0, 0.0, -6.3721]], "atoms, Å": ["Si -1.7534 -2.3211 -0.3642", "Si -3.7915 -0.7737 -6.008", "Si -4.5259 -2.3211 -2.8219", "Si -1.0191 -0.7737 -3.5502", "Rh -2.7604 -2.3211 -4.4763", "Rh -2.7846 -0.7737 -1.8959", "Rh -5.5329 -2.3211 -5.0819", "Rh -0.0121 -0.7737 -1.2902"], "supercell, in primitive vectors": [[-3, 2, 0], [-3, -2, 0], [3, 0, 2]]}, "O between the sites": {"place in the crystal, Å": [-2.718, -0.774, -6.537], "nearest atoms, from there": ["O 0 0 0", "Si -1.405 0 1.008", "Si 0.987 1.545 -0.137", "Si 0.987 -1.545 -0.137", "Rh -0.085 0 -2.038", "Rh -0.074 1.68 2.22", "Rh -0.074 -1.68 2.22", "Rh 2.704 0 -1.197", "Rh -2.865 0 -1.097", "Si -1.06 -3.109 0.539", "Si -1.06 3.109 0.539", "Si 1.635 0 2.995", "Rh 2.72 1.526 1.455", "Rh 2.72 -1.526 1.455", "Rh -0.049 3.048 -1.694", "Rh -0.049 -3.048 -1.694", "Si -1.806 1.553 -2.673", "Si -1.806 -1.553 -2.673", "Rh -2.844 1.736 1.472", "Rh -2.844 -1.736 1.472", "Si 1.722 0 -3.51", "Rh 2.71 3.07 -1.138", "Rh 2.71 -3.07 -1.138", "Rh -2.825 -3.09 -1.127", "Rh -2.825 3.09 -1.127", "Si 4.455 0 0.489"]}, "O bound to a vacancy on the Si site": {"place in the crystal, Å": [-1.753, -2.321, -0.364], "nearest atoms, from there": ["O -0.937 0 0.34", "Rh 1.776 0 1.748", "Si -1.998 1.422 0.64", "Si -1.998 -1.422 0.64", "Rh -1.073 -1.603 -1.666", "Rh -1.073 1.603 -1.666", "Rh 1.741 -1.657 -0.998", "Rh 1.741 1.657 -0.998", "Rh -0.997 0 2.479", "Si -0.005 -3.026 -0.025", "Si -0.005 3.026 -0.025", "Si 0.74 -1.529 -3.221", "Si 0.74 1.529 -3.221", "Si 0.726 1.552 3.229", "Si 0.726 -1.552 3.229", "Si 2.738 0 -2.427", "Si -2.755 0 -2.491", "Rh -1.013 2.992 2.216", "Rh -1.013 -2.992 2.216", "Si 3.477 -1.526 0.694", "Si 3.477 1.526 0.694", "Rh 1.763 -3.035 1.637", "Rh 1.763 3.035 1.637", "Rh -3.769 0 1.699", "Rh -3.812 1.522 -0.929", "Rh -3.812 -1.522 -0.929", "Rh -0.999 0 -4.145"]}, "O bound to a vacancy on the Rh site": {"place in the crystal, Å": [-2.76, -2.321, -4.476], "nearest atoms, from there": ["O -0.072 0 -1.196", "Si -1.066 -1.448 -1.434", "Si -1.066 1.448 -1.434", "Si -1.743 0 1.582", "Si 1.687 -1.468 0.879", "Si 1.687 1.468 0.879", "Si 1.19 0 -2.385", "Rh -0.041 -1.514 2.529", "Rh -0.041 1.514 2.529", "Rh -2.897 0 -0.571", "Rh 2.891 0 -0.615", "Rh -0.012 -3.092 -0.007", "Rh -0.012 3.092 -0.007", "Si -1.773 -3.054 1.653", "Si -1.773 3.054 1.653", "Si 0.977 3.043 -2.241", "Si 0.977 -3.043 -2.241", "Si 3.805 0 1.63", "Rh 0.003 1.541 -3.843", "Rh 0.003 -1.541 -3.843", "Rh 2.768 3.046 -0.608", "Rh 2.768 -3.046 -0.608", "Rh -2.783 -3.069 -0.587", "Rh -2.783 3.069 -0.587", "Si 0.996 0 4.113", "Si -3.847 1.537 0.949", "Si -3.847 -1.537 0.949"]}}, "run_times": ["r²SCAN relaxation of the perfect crystal in our DFT code (8 atoms): 25 s on 8 vCPUs (AMD EPYC).", "r²SCAN relaxations from several starts, without symmetry, in our DFT code, 3 runs (64 to 65 atoms): 1,334 to 5,154 s each on 16 vCPUs (AMD EPYC, Intel Xeon Platinum 8488C).", "r²SCAN relaxation in our DFT code, 6 runs (192 to 193 atoms): 530 to 926 s each on 16 vCPUs (AMD EPYC, AMD EPYC 9755, Intel Xeon, Intel Xeon 6975P-C).", "r²SCAN search for lower electronic states in our DFT code, 3 runs (64 to 65 atoms): 480 to 667 s each on 16 vCPUs (AMD EPYC, Intel Xeon 6975P-C).", "PBEsol stresses of the perfect crystal, for its volume, in our DFT code (8 atoms): 35 s on 8 vCPUs (AMD EPYC).", "PBEsol search for lower electronic states in our DFT code, 3 runs (64 to 65 atoms): 272 to 316 s each on 16 vCPUs (Intel Xeon 6975P-C).", "RPBE stresses of the perfect crystal, for its volume, in our DFT code (8 atoms): 33 s on 8 vCPUs (AMD EPYC).", "RPBE search for lower electronic states in our DFT code, 3 runs (64 to 65 atoms): 278 to 366 s each on 16 vCPUs (Intel Xeon, Intel Xeon 6975P-C).", "r²SCAN residual resistivity in our DFT code, 8 runs (64 to 193 atoms): 141 to 756 s each on 16 vCPUs (AMD EPYC, AMD EPYC 9755, Intel Xeon, Intel Xeon 6975P-C).", "PBEsol residual resistivity in our DFT code, 3 runs (192 to 193 atoms): 377 to 684 s each on 16 vCPUs (AMD EPYC, Intel Xeon, Intel Xeon 6975P-C).", "RPBE residual resistivity in our DFT code, 3 runs (192 to 193 atoms): 640 to 1,297 s each on 16 vCPUs (Intel Xeon).", "LAK stresses of the perfect crystal, for its volume, in our DFT code (8 atoms): 53 s on 8 vCPUs (AMD EPYC).", "LAK residual resistivity in our DFT code, in which at least one calculation stopped for want of memory, 3 runs: 245 to 524 s each on 16 vCPUs (AMD EPYC, Intel Xeon).", "LAK residual resistivity in our DFT code, 3 runs (192 to 193 atoms): 25 to 37 s each on one H100.", "r²SCAN single point on the perfect supercell in our DFT code, 2 runs (64 to 192 atoms): 18 to 45 s each on 16 vCPUs (AMD EPYC).", "PBEsol single point on the perfect supercell in our DFT code (192 atoms): 60 s on 16 vCPUs (Intel Xeon).", "RPBE single point on the perfect supercell in our DFT code (192 atoms): 29 s on 16 vCPUs (AMD EPYC).", "r²SCAN stresses of the perfect crystal, for its volume, in our DFT code (8 atoms): 57 s on 8 vCPUs (AMD EPYC)."]}